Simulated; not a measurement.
{"formula": "LaY14Sc", "space_group": "P4/mmm", "property": "plasma frequency and Fermi velocity", "method": {"name": "r²SCAN", "program": "The DFT code and BoltzTraP2 26.3.1", "known_error": "In our tests on 28 metals, its plasma frequencies missed the measured ones by 13% in the median and were mostly too high, most of all in the magnets Fe and FeSn, at 1.7 and 2.6 times the measured."}, "notes": ["BoltzTraP2 interpolated the bands from 686 irreducible k-points. The sums over the Fermi surface are at 300 K, without spin–orbit coupling. The plasma frequency is Drude's, unscreened. All electrons are taken to have one mean free path λ, which isn't calculated. Correlations that make electrons heavier are left out.", "These are the figures of the magnetic order that is given, and can change much with that order.", "The remaining notes are on the crystal's structure and ground state.", "r²SCAN can give a metal moments that are too large, or that the real one lacks, and can choose the wrong order."], "values": {"plasma_frequency_eV": 2.26, "rms_fermi_velocity_1e5_m_per_s": 2.08, "resistivity_times_mean_free_path_1e-16_ohm_m2": 21.7, "lowest_plasma_frequency_eV": 2.19, "highest_plasma_frequency_eV": 2.3, "resistivity_times_mean_free_path_along_best_axis_1e-16_ohm_m2": 21.1, "resistivity_times_mean_free_path_along_worst_axis_1e-16_ohm_m2": 23.0, "spin_polarisation_of_current_percent": 2}, "structure": {"cell": {"a": 7.24, "c": 10.154}, "sites": [["La", "1a", 0, 0, 0], ["Y", "1b", 0, 0, 0.5], ["Y", "1d", 0.5, 0.5, 0.5], ["Y", "2e", 0, 0.5, 0.5], ["Y", "2f", 0, 0.5, 0], ["Y", "8r", 0.2536, 0.2536, 0.2477], ["Sc", "1c", 0.5, 0.5, 0]], "relaxed_in": "r²SCAN", "starting_structure": "a calculated one from the Alexandria database"}, "ground_state": {"method": "r²SCAN", "program": "dft", "energy_above_hull_meV_per_atom": 84, "magnetic_order": "ferrimagnetic"}, "notes_on_the_results": {"notes": ["The plasma frequency is 2.30 eV in the ab plane and 2.19 along c, with a root mean square of 2.26.", "The resistivity times λ is 21.1 × 10⁻¹⁶ Ω m² in the ab plane and 23.0 along c, with a harmonic mean of 21.7.", "The mean plasma frequency is 1.62 eV for the majority spin and 1.59 eV for the minority spin, which add in squares. In these sums the two spins have 0.89 and 0.61 states per eV and atom, with root-mean-square velocities of 1.93 and 2.28 × 10⁵ m/s. With one relaxation time, the current's spin polarisation is 2%, in favour of the majority spin."]}, "run_times": {"this_property": ["r²SCAN single point with band energies, 10 runs (16 atoms, 392 k-points, spin-polarised): from 90 s (bands at 50 k-points) to 2.9 min (bands at 320 k-points) on 16 vCPUs (AMD EPYC), summing to 20 min.", "BoltzTraP2, band interpolation and Boltzmann transport, 5 runs (16 atoms, 37 bands): from 4 s (24 irreducible k-points) to 11 s (686 irreducible k-points) on 4 vCPUs (Intel Xeon), summing to 30 s.", "Together these used 5.3 vCPU-hours."]}}